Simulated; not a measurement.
{"formula": "In4SnS4", "space_group": "Pa-3", "property": "vacancy", "of": {"defect": "Sn vacancy", "charge": 0}, "method": {"name": "r²SCAN+rVV10 supercell, relaxed in a fixed cell", "program": "dft", "known_error": "In 25 pure metals the vacancy's energy was 0.3 eV from the measured one on average and up to 1.1 eV off, and five vacancies other than O's in compounds with a gap were 0.2 to 1.1 eV too low; no alloy or metallic compound was checked, and of magnetic compounds only two oxides, whose O vacancies were 0.3 and 0.9 eV too high."}, "notes": ["It is in a supercell of 72 atoms that repeats every 12.4 Å.", "In the compound the chemical potential of Sn is at most its element's, and wherever it is lower, the vacancy costs less by as much.", "Only the neutral defect was calculated, though in a crystal with a gap a charged one may cost less.", "The values leave out spin–orbit coupling.", "The remaining notes are on the crystal's structure and ground state.", "The gap in r²SCAN+rVV10 is typically 20 to 30% too narrow, by our tests."], "caution": "Some of these results are doubtful; see the notes after them.", "values": {"formation_energy_with_its_atom_put_in_its_element_eV": 3.48, "element_as": "grey Sn (space group Fd-3m)", "change_of_net_moment_muB": 0.0}, "structure": {"cell": {"a": 12.416}, "sites": [["In", "8c", 0.2287, 0.2287, 0.2287], ["In", "24d", 0.0267, 0.5676, 0.7304], ["Sn", "8c", 0.0995, 0.0995, 0.0995], ["S", "8c", 0.4248, 0.4248, 0.4248], ["S", "24d", 0.073, 0.741, 0.176]], "relaxed_in": "r²SCAN+rVV10", "starting_structure": "a calculated one from the Materials Project"}, "ground_state": {"method": "r²SCAN+rVV10", "program": "dft", "energy_above_hull_meV_per_atom": 0, "magnetic_order": "none"}, "notes_on_the_results": {"notes": ["With no atom moved, it would take 4.44 eV in a run without spin, and perhaps far less with spin.", "Relaxing moves the nearest atoms: 4 In by 0.36 Å inwards on average. The distances that shorten by 0.4 Å or more, to under 3.6 Å, are 1 In–In from 4.45 to 3.12 Å and 1 In–In from 4.63 to 3.46 Å.", "The crystal's gap in r²SCAN+rVV10 is 1.78 eV, and the vacancy leaves 2.0 empty states in it, about 1.3 eV above the valence band. Further empty levels lie down to about 0.3 eV under the conduction band.", "A learned potential (PET-OMat) gave DFT its first guess. It also pushed the atoms around this vacancy to look for other minima, and the lowest that it reached in that way led DFT to the form that counts. Such a search can miss a still lower one. Also relaxed: the same site from its first guess, 0.30 eV higher (its largest move is In's 0.62 Å and its highest filled level lies about 0.5 eV above the valence band)."]}, "run_times": {"this_property": ["The learned potential PET-OMat, relaxations of a supercell with a vacancy (71 atoms, 1 defect position): 95 s on 16 vCPUs (AMD EPYC).", "r²SCAN+rVV10 relaxation in a fixed cell, 6 runs (4 k-points): from 30 s (71 atoms, 6 steps) to 59 s (71 atoms, spin-polarised, 5 steps) on 16 vCPUs (AMD EPYC), summing to 4.5 min.", "r²SCAN+rVV10 single point, 12 runs (71 atoms): from 16 s (4 k-points) to 93 s (3×3×3 k-mesh) on 16 vCPUs (AMD EPYC), summing to 8.5 min.", "Together these used 3.9 vCPU-hours.", "Its runs, timed or not, include those on the perfect crystal, but not any shared ones behind its element's energy."]}}